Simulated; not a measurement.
{"formula": "Ba3Cr2PuO9", "space_group": "P-3m1", "property": "Bader charges", "method": {"name": "r²SCAN+U (U = 1 eV on Cr and 1 eV on Pu), with Bader's analysis of the density", "program": "our DFT code", "known_error": "In our tests on over 100 crystals, our DFT code's and VASP's mean charges of an element differed by 0.01 e in the median, and by about 0.3 e at most, in perchlorates, where our DFT code's match a calculation with all the electrons."}, "notes": ["Sites are numbered by element in the order of the structure's list, and are given only where an element's atoms differ by 0.05 e or more.", "A Bader charge is not an oxidation state: in a salt it's usually smaller, and in an alloy it also counts how the atoms share the space.", "Our own script averages the atoms' charges, and gives any maximum of the density on a bond between two like atoms of a non-metal or metalloid to those atoms.", "The values leave out spin–orbit coupling.", "The remaining notes are on the crystal's structure and ground state.", "In our tests on oxides, the gap in r²SCAN with a U missed measured ones by 0.5 eV on average, and was about as often too wide as too narrow.", "With spin–orbit coupling a gap in r²SCAN+U is usually too narrow, so it needn't be nearer the real one than the gap without.", "r²SCAN+U can choose the wrong magnetic order, or give one to a crystal that really has none."], "caution": "The crystal's structure or ground state is in some doubt; see the notes after the results.", "structure": {"cell": {"a": 5.738, "c": 7.124}, "sites": [["Ba", "1a", 0, 0, 0], ["Ba", "2d", "1/3", "2/3", 0.3127], ["Cr", "2d", "1/3", "2/3", 0.8488], ["Pu", "1b", 0, 0, 0.5], ["O", "3e", 0.5, 0, 0], ["O", "6i", 0.1698, 0.8302, 0.6708]], "relaxed_in": "r²SCAN+U (U = 1 eV on Cr and 1 eV on Pu)", "starting_structure": "a calculated one from the Alexandria database"}, "values": {"mean_charges_e": {"Ba": 1.58, "Cr": 1.89, "Pu": 2.57, "O": -1.23}, "charges_of_unlike_sites_e": {"O1": -1.31, "O2": -1.19}, "mean_basin_volumes_Å3": {"Ba": 21.1, "Cr": 7.8, "Pu": 13.4, "O": 12.3}}, "ground_state": {"method": "r²SCAN+U", "program": "our DFT code", "energy_above_hull_meV_per_atom": 62, "magnetic_order": "antiferromagnetic"}, "notes_on_the_results": {"notes": ["The remaining notes are on the crystal's structure and ground state.", "The ground state's moments on plutonium are the spins alone, without the orbital moments that spin–orbit coupling brings. The real moments on plutonium, and their order, may be quite different, or they may vanish."]}, "run_times": {"this_property": ["Our DFT code, r²SCAN+U single point with Bader charges (30 atoms, 144 k-points, spin-polarised): 55 s on 16 vCPUs (Intel Xeon)."]}}